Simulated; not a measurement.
{"molecule": "NI3", "what": "The cross section and rate for the ionisation of nitrogen triiodide by electrons, with its polarisability, in the gas", "formula": "I3N", "about": "Each species is calculated as one molecule in vacuum, in its lowest form found. Molecules are chosen to fill series, and some have never been made.", "series": ["The ions of MI3, in the gas", "The ions of NX3, in the gas", "The ions of NH₃₋ₙIₙ, in the gas", "The ions of NIₙ, in the gas"], "method": {"structure": "The lowest form found of the neutral, a singlet, from starts that the learned potential OrbMol-v2 proposed. It was relaxed in ωB97X-D3(BJ), in PySCF.", "cross_section": "The binary-encounter-Bethe (BEB) model of Kim and Rudd (Phys. Rev. A 50, 3954), a formula with no fitted constant, on the binding and kinetic energies of Hartree–Fock orbitals from PySCF 2.15.1. Those are in def2-TZVP. The level with the largest share (91%) of the orbital that ωB97X-D3(BJ)'s ion lacks is moved to ωB97M-V's vertical ionisation energy, as is any that lies above that, and the others keep Hartree–Fock's energies, which are often too deep. The rates depend strongly on those levels, so they're rougher than the peak. It's the total over all the ions that a collision gives, but leaves out excitation followed by autoionisation. Orbitals of like energies are listed together. Atoms beyond Ne have that basis uncontracted, and SBKJC core potentials, after Huo and Kim (Chem. Phys. Lett. 319, 576). Ionisation from those cores is left out.", "on_G₀W₀'s_levels": "The same sum, on ωB97X-D3(BJ)'s orbitals in that basis, with their binding energies from PySCF's G₀W₀ (density-fitted, by analytic continuation), and with no level moved. Each estimates a band of the photoelectron spectrum, without spin–orbit coupling, though beyond about 20 eV a real band often breaks up into satellites. Levels that DFT puts deeper than 40 eV only keep DFT's energies, and are marked so. A level's make-up is Löwdin's, in the free atoms' orbitals.", "dipole_and_polarisability": "ωB97M-V without its VV10 term, in PySCF, with all electrons in x2c-TZVPPall and diffuse functions. The polarisability is the electronic part alone, from the dipole in small static fields."}, "checks_against_measurements": ["On 13 measured peak cross sections of main-group molecules (etchants, CO2 and halides of Si, Ga, Ge and Sn), BEB on Hartree–Fock's levels is off by a mean of 1.54 Å² (20.6%), and it misses the limits that were set beforehand (20% in values, 50% in their differences, and 85% of those with the right sign). Its mean signed error is -9.8%, and its largest is 3.71 Å². Its differences between related molecules are 38% off, and 10 of the 11 that are clearly not zero have the right sign. On those 13, BEB on G₀W₀'s levels is off by 22.7%, and misses the limits too. On 7 more (alcohols, oxides of nitrogen and C2H2), which are too few to judge, the two are off by 12.5% and 20.6%, or 16.1% and 19.5% with a rough value for SiMe4.", "The rates, and the cross sections away from the peak, aren't checked.", "On 240 measured photoelectron bands up to 20 eV, of 50 small closed-shell molecules with no metal (matched in order), G₀W₀ is off by a mean of 0.24 eV (1.6%) and at most 1.0 eV, which passes the limit of 3% that was set beforehand. On 58 measured first bands of closed shells, many with heavy atoms, G₀W₀ is off by a mean of 0.15 eV (1.3%) and at most 0.5 eV, which passes the limit of 3% that was set beforehand. Radicals' aren't checked.", "On 16 measured polarisabilities (of hydrides, halides, three metallocenes and OsO4), ωB97M-V is off by a mean of 0.31 Å³ (3.6%), which passes the limit of 6% that was set beforehand, as do its trends. It had no case like this one, so this counts as unchecked."], "vertical_ionisation_energy_eV": {"ωB97M-V": 8.72, "PBE0-D3(BJ)": 8.56, "r²SCAN-D4": 8.48, "B2GP-PLYP-D3(BJ)": 8.68, "CCSD(T)": 8.72}, "Hartree–Fock_orbitals_[binding_eV,kinetic_eV,electrons]": [[9.6, 25.4, 2, "moved to the ionisation energy"], [9.7, 15.3, 2], [10.2, 15.3, 4], [11.2, 14.3, 4], [14.8, 28.5, 2], [15.0, 25.1, 4], [22.1, 23.9, 2], [24.9, 12.8, 4], [32.1, 38.8, 2], [426.5, 602.4, 2]], "BEB_cross_section_Å²": {"10 eV": 0.33, "12 eV": 2.06, "15 eV": 5.03, "20 eV": 9.32, "30 eV": 14.1, "50 eV": 16.9, "70 eV": 16.8, "100 eV": 15.5, "200 eV": 11.4, "500 eV": 6.3, "1000 eV": 3.73}, "its_peak": {"eV": 58, "Å²": 17.0}, "BEB_rate_coefficient_for_Maxwellian_electrons_m³_per_s": {"kT = 2 eV": {"value": 9.5e-16, "with_the_methods'_highest_and_lowest_ionisation_energies": [9.5e-16, 1e-15]}, "kT = 3 eV": {"value": 6.5e-15, "with_the_methods'_highest_and_lowest_ionisation_energies": [6.5e-15, 6.8e-15]}, "kT = 5 eV": {"value": 3.5e-14, "with_the_methods'_highest_and_lowest_ionisation_energies": [3.5e-14, 3.6e-14]}, "kT = 10 eV": {"value": 1.5e-13, "with_the_methods'_highest_and_lowest_ionisation_energies": [1.5e-13, 1.5e-13]}}, "on_G₀W₀'s_levels": {"G₀W₀_levels_[binding_eV,kinetic_eV,electrons,make-up]": [[9.0, 28.7, 2, "66% I 5p, 30% N 2p"], [9.4, 15.5, 2, "100% I 5p"], [9.8, 15.3, 4, "99% I 5p"], [10.8, 14.5, 4, "97% I 5p"], [13.1, 26.4, 2, "52% N 2p, 43% I 5p"], [14.2, 26.2, 4, "46% I 5p, 42% N 2p"], [19.6, 26.7, 2, "69% I 5s, 20% N 2s"], [21.9, 13.0, 4, "84% I 5s"], [27.1, 37.1, 2, "56% N 2s, 28% I 5s"], [395.1, 601.7, 2, "100% N 1s", "DFT's"]], "BEB_cross_section_Å²": {"10 eV": 0.395, "12 eV": 2.45, "15 eV": 5.77, "20 eV": 10.3, "30 eV": 15.5, "50 eV": 18.4, "70 eV": 18.1, "100 eV": 16.7, "200 eV": 12.2, "500 eV": 6.73, "1000 eV": 3.97}, "its_peak": {"eV": 56, "Å²": 18.4}, "BEB_rate_coefficient_for_Maxwellian_electrons_m³_per_s": {"kT = 2 eV": 1.1e-15, "kT = 3 eV": 7.4e-15, "kT = 5 eV": 4e-14, "kT = 10 eV": 1.7e-13}, "agreement": "Its first level, at 8.95 eV, is 1% above ωB97M-V's vertical ionisation energy without its spin–orbit shift. Its peak is 8% above that on Hartree–Fock's levels, and its rate at kT = 3 eV is 13% above theirs."}, "in_ωB97M-V": {"dipole_moment_D": 0.69, "mean_polarisability_Å³": 16.8}, "atoms_in_ωB97X-D3(BJ)_Å": "N 0.000 0.000 0.000; I -1.371 0.960 1.193; I -0.047 0.770 -1.905; I 1.890 0.164 0.791", "run_times": ["ωB97X-D3(BJ) relaxations of a neutral species, with its vibrations, and its single points in four functionals and with spin–orbit coupling, and its ions at that structure, its Hartree–Fock orbitals and its dipole in small fields, in PySCF (4 atoms): 275 s on 8 vCPUs (AMD EPYC).", "ωB97X-D3(BJ) single points of a neutral and its cation, with the neutral's Hartree–Fock orbitals and G0W0 levels, in PySCF (4 atoms): 53 s on 4 vCPUs (AMD EPYC)."]}